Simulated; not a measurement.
{"formula": "HfRh", "space_group": "Immm", "property": "Bader charges", "method": {"name": "r²SCAN, with Bader's analysis of the density", "program": "our DFT code", "known_error": "In our tests on over 100 crystals, our DFT code's and VASP's mean charges of an element differed by 0.01 e in the median, and by about 0.3 e at most, in perchlorates, where our DFT code's match a calculation with all the electrons."}, "notes": ["Sites are numbered by element in the order of the structure's list, and are given only where an element's atoms differ by 0.05 e or more.", "A Bader charge is not an oxidation state: in a salt it's usually smaller, and in an alloy it also counts how the atoms share the space.", "Our own script averages the atoms' charges, and gives any maximum of the density on a bond between two like atoms of a non-metal or metalloid to those atoms.", "Electrons between the atoms, as in an electride, count as an atom's unless the density has a maximum there.", "The values leave out spin–orbit coupling."], "values": {"mean_charges_e": {"Hf": 1.65, "Rh": -1.65}, "charges_of_unlike_sites_e": {"Rh1": -1.35, "Rh2": -1.8}, "mean_basin_volumes_Å3": {"Hf": 13.4, "Rh": 21.7}}, "structure": {"cell": {"a": 3.224, "b": 4.359, "c": 15.004}, "sites": [["Hf", "2a", 0, 0, 0], ["Hf", "4j", 0.5, 0, 0.3244], ["Rh", "2c", 0.5, 0.5, 0], ["Rh", "4j", 0.5, 0, 0.144]], "relaxed_in": "r²SCAN", "starting_structure": "a calculated one from the Alexandria database"}, "ground_state": {"method": "r²SCAN", "program": "our DFT code", "energy_above_hull_meV_per_atom": 6, "magnetic_order": "none"}, "notes_on_the_results": {"notes": ["The remaining notes are on the crystal's structure and ground state.", "The crystal lies 6 meV per atom above another structure of this formula, one built by analogy with a form of ZrRh, in space group Cmcm."]}, "run_times": {"this_property": ["Our DFT code, r²SCAN single point with Bader charges (6 atoms, 972 k-points): 72 s on 4 vCPUs (Intel Xeon)."]}}